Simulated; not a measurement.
{"formula": "InSb", "space_group": "F-43m", "property": "a dopant's or impurity's charge states, levels and formation energy", "of": {"defect": "interstitial Li"}, "series": ["Guests between the atoms in InSb (F-43m)", "Li between the atoms in different crystals"], "results": {"r²SCAN+rVV10": {"method": {"name": "r²SCAN+rVV10 supercell at one k-point, searched from several starting structures in PBEsol, corrected for its size, and set against HSE06's band edges, with the energies of the states that are stable or nearly so from a larger supercell of 128 atoms at four k-points", "program": "VASP 6.6.1 for the supercells and the alignment of the band edges, and our DFT code for the host's permittivities, gap in HSE06 and competing phases, with our own scripts for the search, the relaxations and the size correction", "known_error": "As it's run here, against 10 measured levels of interstitials (all in Si or Ge), this method was 0.08 eV off on average, or 7% of the gap (18% at worst), where guessing mid-gap is 27% off. Any that it didn't find in the gap (2) count as at its edge. That passed our mark. For impurities of all sorts it missed our pass mark in Ge, since it lacked over a fifth of the levels and it often mistook the change from one guest to another: 29 levels were 24% of the gap off on average, and mostly too high. The tests of the method as it's run here weren't blind: the calculation, and our rules for which values count, were refined after results on those cases had been seen, though nothing was fitted to them. Formation energies were checked only for 8 interstitial 3d metals in Si, and were 0.43 eV (16%) from measured ones on average, and mostly too low.", "formation_energies": "They are VASP's, all lowered by 0.02 eV, which is our DFT code's difference from it on single points at a charge of +1, each with its own elements. That is because VASP's PAW files here are lighter."}, "values": {"host_band_gap_in_HSE06_eV": 0.36, "stable_charges": [1, 0], "transition_levels": [{"charges": "+1/0", "rests_on": "a hydrogen-like model with r²SCAN's band mass", "above_valence_band_eV": 0.36, "below_conduction_band_eV": 0.0, "kind": "shallow donor"}], "formation_energy_with_fermi_level_at_valence_band_top_eV": {"+1": -0.28, "0": 0.08}, "formation_energy_with_fermi_level_in_mid_gap_eV": -0.1, "growth_for_these_energies": {"favours_the_defect": "most", "chemical_potentials_from_elements_at_0_K_eV": {"Li": -0.87}, "in_equilibrium_with": ["elemental In", "solid Li₃InSb₂ (structure from our own calculations)"]}}, "bader_charges": {"method": "Bader's partition of r²SCAN+rVV10's density in our DFT code, on VASP's structures and spins, in units of e. They are usually much smaller than formal charges.", "by_the_cell's_charge": {"+1": {"guest": 0.88, "nearest_neighbours": [{"element": "In", "count": 6, "mean_charge": 0.51, "in_the_perfect_crystal": 0.53}, {"element": "Sb", "count": 4, "mean_charge": -0.68, "in_the_perfect_crystal": -0.53}]}}}, "second_code": {"method": "Our DFT code repeated the stable states in r²SCAN+rVV10 as single points on VASP's structures and spins, with its own PAW files and its own energies of the elements. It then searched each for a lower electronic state, with the spin free and the atoms held. The structures, the band edges, any change in a larger supercell and any hydrogen-like estimate are taken from the first calculation, so those aren't checked.", "formation_energy_from_the_elements_in_mid_gap": {"VASP_eV": -0.94, "dft_eV": -0.96, "difference_as_percent": -2.6}, "search_by_charge": {"+1": "It found no state more than 0.05 eV lower."}}}, "HSE06": {"method": {"name": "HSE06 supercell at one k-point, with the atoms relaxed from where r²SCAN+rVV10 left them after a search in PBEsol, and corrected for its size, with r²SCAN+rVV10's changes of energy in a larger supercell of 128 atoms at four k-points", "program": "Our DFT code, after the semilocal runs in VASP 6.6.1, with our own scripts for the search, the relaxations and the size correction", "known_error": "As it's run here, against 9 measured levels of interstitials (all in Si or Ge), this method was 0.13 eV off on average, or 12% of the gap (28% at worst), where guessing mid-gap is 26% off. Any that it didn't find in the gap (2) count as at its edge. That missed our pass mark, since it lacked over a fifth of the levels. It gave no value for 1 more. For impurities of all sorts it missed our pass mark in Ge, since it lacked over a fifth of the levels and it often mistook the change from one guest to another: 30 levels were 24% of the gap off on average, and mostly too high. The tests of the method as it's run here weren't blind: the calculation, and our rules for which values count, were refined after results on those cases had been seen, though nothing was fitted to them."}, "values": {"host_band_gap_eV": 0.36, "stable_charges": [1, 0], "transition_levels": [{"charges": "+1/0", "rests_on": "a hydrogen-like model with r²SCAN's band mass", "above_valence_band_eV": 0.36, "below_conduction_band_eV": 0.0, "kind": "shallow donor"}]}}, "DD-RSH-CAM": {"method": {"name": "DD-RSH-CAM supercell at one k-point, with the atoms relaxed from where r²SCAN+rVV10 left them after a search in PBEsol, and corrected for its size, with r²SCAN+rVV10's changes of energy in a larger supercell of 128 atoms at four k-points", "program": "Our DFT code, after the semilocal runs in VASP 6.6.1, with our own scripts for the search, the relaxations and the size correction", "known_error": "As it's run here, against 9 measured levels of interstitials (all in Si or Ge), this method was 0.23 eV off on average, or 20% of the gap (54% at worst), and mostly too high, where guessing mid-gap is 26% off. Any that it didn't find in the gap (2) count as at its edge. That missed our pass mark, since it lacked over a fifth of the levels. It gave no value for 1 more. For impurities of all sorts it missed our pass mark in Ge, since it lacked over a fifth of the levels and it often mistook the change from one guest to another: 30 levels were 23% of the gap off on average, and mostly too high. The tests of the method as it's run here weren't blind: the calculation, and our rules for which values count, were refined after results on those cases had been seen, though nothing was fitted to them."}, "values": {"host_band_gap_eV": 0.44, "stable_charges": [1, 0], "transition_levels": [{"charges": "+1/0", "rests_on": "a hydrogen-like model with r²SCAN's band mass", "above_valence_band_eV": 0.44, "below_conduction_band_eV": 0.0, "kind": "shallow donor"}]}}}, "agreement": "The functionals r²SCAN+rVV10, HSE06 and DD-RSH-CAM agree that this defect can turn positive (a donor level), and that it is stable at a charge of +1 and 0. A level counts here however deep it is, and needn't dope the crystal. The one level that can be compared is (+1/0): r²SCAN+rVV10, HSE06 and DD-RSH-CAM make it shallow by the same hydrogen-like model, and differ by under 1% of the gap. These results aren't independent: the hybrids start from r²SCAN+rVV10's structures and spins, or from each other's, and try no other charge, and r²SCAN+rVV10 takes HSE06's band edges.", "formation_energy_from_the_elements_in_mid_gap": {"about": "The guest comes from its element at 0 K, and any atom that it replaces returns to its own, so no compound limits their chemical potentials. The Fermi level is in the middle of HSE06's gap, and each method has its own lowest charge there. The elements have r²SCAN's structures and magnetic orders in each method, but for weak moments and moves worth under 0.05 eV, and any change that r²SCAN found in a larger supercell is added in each. Unless it's noted otherwise, the r²SCAN and rev-vdW-DF2 values are VASP's, shifted by our DFT code's difference from it on single points in r²SCAN. The HSE06 value comes from the same code and supercells as its levels, with no dispersion forces. The rev-vdW-DF2 value comes from single points in VASP on r²SCAN's structures and spins, at each charge within 0.5 eV of the lowest in r²SCAN. HSE06's and rev-vdW-DF2's formation energies haven't been checked against measurements.", "r²SCAN+rVV10": {"program": "VASP, shifted towards our DFT code", "charge": 1, "energy_eV": -0.96}, "HSE06": {"program": "our DFT code", "charge": 1, "energy_eV": -0.85, "by_charge_with_fermi_level_at_valence_band_top_eV": {"+1": -1.03}}, "rev-vdW-DF2": {"program": "VASP, shifted towards our DFT code", "charge": 1, "energy_eV": -0.87}, "agreement": {"on_the_sign": "they agree", "spread_eV": 0.11, "spread_as_percent_of_the_mean_size": 12}}, "explaining_quantities": {"about": "These are for the first supercell, and the charges that came out stable, except those whose energy is only an estimate. Each functional relaxes from the last one's structure, and stops once it's predicted to gain under 8 meV more (16 in r²SCAN, after its first step), so distances may be a few hundredths of an Å off its own minimum, or still the last one's. One k-point can split bonds that should be equal, by as much as 6% for a soft centre in a narrow gap, and so a splitting of that size doesn't show a real distortion. A guest's move off its site may be false too. Orbitals are Kohn–Sham ones at the supercell's one k-point, which misses the band edges, and count from that functional's own valence-band top with no correction for the cell's charge, so they aren't transition levels. The nearest atoms needn't all be bonded.", "host_band_edges_on_r²SCAN+rVV10's_structure_with_the_mean_potentials_aligned": {"r²SCAN+rVV10": {"valence_band_top_eV": 0.0, "conduction_band_bottom_eV": 0.11}, "HSE06": {"valence_band_top_eV": -0.2, "conduction_band_bottom_eV": 0.16}}, "host_static_permittivity_in_HSE06_principal_values": [16.0, 16.0, 16.0], "r²SCAN+rVV10": {"moments_and_shares": "within VASP's atomic spheres", "by_charge": {"+1": {"no_atom_moved_in_this_functional": true, "nearest_atoms_Å": {"Sb": [2.82, 2.83, 2.9, 2.91], "In": [3.24, 3.28, 3.29, 3.31, 3.31, 3.37]}, "largest_move_of_a_host_atom_Å": 0.08, "the_cell's_moment_μB": 0, "highest_filled_orbital": {"eV": -0.14, "percent_on_the_guest": 0}, "lowest_empty_orbital": {"eV": 1.17, "percent_on_the_guest": 1}}}}, "HSE06": {"moments_and_shares": "Hirshfeld's and Voronoi's, in our DFT code", "by_charge": {"+1": {"no_atom_moved_in_this_functional": true, "nearest_atoms_Å": {"Sb": [2.82, 2.83, 2.9, 2.91], "In": [3.24, 3.28, 3.29, 3.31, 3.31, 3.37]}, "largest_move_of_a_host_atom_Å": 0.08, "the_cell's_moment_μB": 0, "highest_filled_orbital": {"eV": -0.2, "percent_on_the_guest": 0}, "lowest_empty_orbital": {"eV": 1.52, "percent_on_the_guest": 2}}}}, "DD-RSH-CAM": {"moments_and_shares": "Hirshfeld's and Voronoi's, in our DFT code", "by_charge": {"+1": {"no_atom_moved_in_this_functional": true, "nearest_atoms_Å": {"Sb": [2.82, 2.83, 2.9, 2.91], "In": [3.24, 3.28, 3.29, 3.31, 3.31, 3.37]}, "largest_move_of_a_host_atom_Å": 0.08, "the_cell's_moment_μB": 0, "highest_filled_orbital": {"eV": -0.18, "percent_on_the_guest": 0}, "lowest_empty_orbital": {"eV": 1.53, "percent_on_the_guest": 2}}}}}, "structure": {"host": {"relaxed_in": "r²SCAN+rVV10", "relaxed_by": "our DFT code", "cell": {"a": 6.521}, "sites": [["In", "4a", 0, 0, 0], ["Sb", "4c", 0.25, 0.25, 0.25]], "starting_structure": "a measured one from the Crystallography Open Database"}, "defect_in_r²SCAN+rVV10": {"supercell_vectors_Å": [[9.781, 0.0, -9.781], [0.0, 9.781, -9.781], [9.781, 9.781, 0.0]], "the_16_nearest_atoms_from_the_guest_by_charge_Å": {"+1": [["Sb", -1.64, 1.59, 1.65], ["Sb", 1.66, 1.58, -1.66], ["Sb", 1.66, -1.73, 1.64], ["Sb", -1.64, -1.73, -1.67], ["In", 0.01, 3.24, -0.02], ["In", -3.28, -0.07, -0.01], ["In", 0.01, -0.08, 3.29], ["In", 3.31, -0.07, 0.0], ["In", 0.01, -0.08, -3.31], ["In", 0.01, -3.37, -0.02], ["Sb", 1.65, 4.82, 1.63], ["Sb", -1.63, 4.83, -1.65], ["Sb", -4.88, 1.58, -1.65], ["Sb", 1.65, 1.57, 4.89], ["Sb", -1.63, 1.57, -4.91], ["Sb", 4.91, 1.57, 1.63]]}}}, "notes": {"on all the methods": ["Charges from +1 to −1 were calculated, in a supercell of 54 atoms whose images lie 13.8 Å apart. There, at one mean-value k-point, away from Γ, VASP relaxed 33 defect structures with PBEsol, and then, with r²SCAN+rVV10, the best at each charge that the defect held. A relaxation stops, often at its first step in the second functional, once it is predicted to gain under 4 meV more in the first or 8 meV in the second (16 after its first step), and that gain is counted. One that runs out of steps may have up to 50 meV left. The size correction (after Kumagai and Oba) uses a static permittivity of 16.0, from our DFT code's perturbation theory with HSE06. That permittivity may not be converged. Of the structures in PBEsol, 24 began from random places, at a charge of +1. An earlier best structure at each such charge was also relaxed further in PBEsol, towards a tolerance of 0.2 meV. Where PBEsol left other forms near the best there, the lowest few were relaxed in r²SCAN+rVV10 too. That stage found no clearly lower state that is counted.", "At a charge of +1, it has 4 Sb at 2.82 to 2.91 Å and 6 In at 3.24 to 3.37 Å.", "Only its likeliest places and some random ones were calculated, so a lower one may have been missed.", "A guest that takes a host atom's site, and leaves that atom between the others, can count as this defect too, but the search often misses such forms. The values aren't compared with those of the two as separate defects, which may cost less.", "With so narrow a gap in r²SCAN the bands are far from parabolic, so the band mass is rough, and so is a shallow level's depth.", "Only the nearest neighbours are listed, so longer bonds may be left out.", "Every value leaves out spin–orbit coupling.", "The host was relaxed with its symmetry kept. On a coarser k-mesh that both codes took, VASP's gap with the supercell's PAW files differs from our DFT code's in HSE06 by +0.021 eV (+5.8%), and in DD-RSH-CAM by +0.098 eV (+22.5%). The conduction-band bottom is set by our DFT code's gap, so depths below it from VASP's cells would change by as much against VASP's own.", "DD-RSH-CAM's share of exact exchange comes from the electronic permittivity in HSE06, since r²SCAN nearly closes the gap, and wasn't made self-consistent. Fitted to the screening in the random-phase approximation on r²SCAN's bands, its inverse range is 1.12 Å⁻¹.", "Spin–orbit coupling closes the host's gap in r²SCAN, or nearly does, and may invert its bands, so that gap's change may understate how far the edges move.", "The search can still miss a lower structure. In 91 settled defects of a random sample, twelve further random starting structures at each charge that they held lowered the least energy at some Fermi level by over 0.1 eV in 11, in r²SCAN's first supercell. The median of those falls was 0.4 eV (17% of the gap), and the largest 1.9 eV. Counting unstable charges too, 27 of 424 states fell by over 0.1 eV. This record's search had one more round than was tested there, and how often that still misses a structure wasn't measured.", "To scale any error here, 0.1 eV is 28% of this crystal's gap in HSE06. The tests and other runs of ours that the methods' notes cite mostly used earlier builds of the programs."], "on r²SCAN+rVV10": ["Aligned by the mean electrostatic potential, HSE06's valence-band top lies 0.20 eV below r²SCAN+rVV10's, and its conduction-band bottom 0.05 eV above r²SCAN+rVV10's, whose gap is 0.11 eV with the supercell's settings. Spin–orbit coupling is left out, and may narrow that gap by up to a few tenths of an eV. Unless it is said below, a deep level stays put while those edges move, so its depth changes by that edge's shift.", "With r²SCAN+rVV10, VASP also relaxed the states that are stable or nearly so in a larger supercell, of 128 atoms whose images lie 18.4 Å apart, and corrected them likewise. That changed their energies by −0.01 eV at +1. In that cell they and the perfect crystal were last relaxed with four k-points in place of one, which by itself changed their energies by up to 0.01 eV. The results include those changes, while the structures are the first cell's. Any other charge takes the change of the nearest one that was repeated. Counting from the valence-band top, the first cell alone gave (+1/0) shallow, under 0.01 eV from the conduction-band bottom by a hydrogen-like model.", "The level (+1/0) is shallow: no deeper state of its electron was found by a search that began in PBEsol, and a hydrogen-like model with a calculated band mass of 0.045 free-electron masses binds it by under 0.01 eV.", "From its element at 0 K, whatever else that would form, it costs 0.87 eV less.", "With the Fermi level less than 0.28 eV above the valence-band top its energy is below zero, so it would form until it had pushed the Fermi level back.", "The chemical potentials rest on energies at 0 K in r²SCAN+rVV10, by our DFT code, of the elements, the host and any competing phases, each relaxed within its symmetry and searched for lower magnetic states in small cells. Those phases were picked from lists of known and predicted crystals by earlier calculations and learned potentials' estimates, so one may have been missed. Unmeasured cells that seem to be only the host with a little of the guest weren't counted.", "The potentials depend on a compound of which our lists have no measured structure. If it isn't really so stable, the defect would usually cost less."], "on HSE06": ["Our DFT code then relaxed the perfect cell and two of the defect's structures in HSE06, on the same lattice but without dispersion forces. The perfect cell's atoms hardly moved. The valence-band top is the perfect cell's highest level, moved by HSE06's step from its k-point to the true top, and the gap of 0.4 eV is HSE06's by our DFT code. Spin–orbit coupling is left out, and may narrow that gap by up to a few tenths of an eV.", "At each structure's end our DFT code searched for a lower electronic state, with the net spin free. The atoms were held in that search, so it can miss a state that is lower only once they have moved. For the states that count it found none more than 0.03 eV lower.", "With r²SCAN+rVV10, VASP also relaxed the states that are stable or nearly so in a larger supercell, of 128 atoms whose images lie 18.4 Å apart, and corrected them likewise. That changed their energies by −0.01 eV at +1. In that cell they and the perfect crystal were last relaxed with four k-points in place of one, which by itself changed their energies by up to 0.01 eV. HSE06 wasn't run in that cell, and its energies at those charges are given the same changes. Any other charge takes the change of the nearest one that was repeated.", "As the Fermi level rises through the gap, the defect's charge goes from +1 to 0. (+1/0) is shallow: no deeper state of its electron was found, and a hydrogen-like model with a calculated band mass of 0.045 free-electron masses binds it by under 0.01 eV. No negative state was found to be stable in the gap.", "Counting from the valence-band top, the study from r²SCAN+rVV10's energies, in the same gap, has (+1/0) shallow, under 0.01 eV from the conduction-band bottom by a hydrogen-like model.", "In HSE06 some of the charge is in a band at a charge of 0, so that state is left out.", "The defect's own relaxation in HSE06 gained 0.00 eV at +1.", "These further numbers aren't settled. A state at a charge of 0 isn't counted, since some of the charge is in a band. If it is counted, then by HSE06's own states, at +1 and 0, (+1/0) lies 1.00 eV inside the conduction band. The energy of so spread an electron depends on the cell. At its one k-point, the perfect crystal's lowest empty level lies 1.19 eV above the conduction-band bottom, and the electron gains up to 0.07 eV by exchange with itself.", "A shallow level's depth isn't the hybrid's own, since the model takes the mass and permittivity that the study in r²SCAN used."], "on DD-RSH-CAM": ["Our DFT code then relaxed the perfect cell and two of the defect's structures in DD-RSH-CAM, on the same lattice but without dispersion forces. The perfect cell's atoms hardly moved. The valence-band top is the perfect cell's highest level, moved by DD-RSH-CAM's step from its k-point to the true top, and the gap of 0.4 eV is DD-RSH-CAM's by our DFT code. Spin–orbit coupling is left out, and may narrow that gap by up to a few tenths of an eV. DD-RSH-CAM's share of exact exchange falls from 100% at short range to 7% at long range, which is the inverse of the crystal's electronic permittivity, and is half way between at 0.4 Å.", "At each structure's end our DFT code searched for a lower electronic state, with the net spin free. The atoms were held in that search, so it can miss a state that is lower only once they have moved. For the states that count it found none more than 0.03 eV lower.", "With r²SCAN+rVV10, VASP also relaxed the states that are stable or nearly so in a larger supercell, of 128 atoms whose images lie 18.4 Å apart, and corrected them likewise. That changed their energies by −0.01 eV at +1. In that cell they and the perfect crystal were last relaxed with four k-points in place of one, which by itself changed their energies by up to 0.01 eV. DD-RSH-CAM wasn't run in that cell, and its energies at those charges are given the same changes. Any other charge takes the change of the nearest one that was repeated.", "As the Fermi level rises through the gap, the defect's charge goes from +1 to 0. (+1/0) is shallow: no deeper state of its electron was found, and a hydrogen-like model with a calculated band mass of 0.045 free-electron masses binds it by under 0.01 eV. No negative state was found to be stable in the gap.", "Counting from the valence-band top, the study from r²SCAN+rVV10's energies, in HSE06's gap of 0.4 eV, has (+1/0) shallow, under 0.01 eV from the conduction-band bottom by a hydrogen-like model.", "In DD-RSH-CAM some of the charge is in a band at a charge of 0, so that state is left out.", "The defect's own relaxation in DD-RSH-CAM gained 0.00 eV at +1.", "These further numbers aren't settled. A state at a charge of 0 isn't counted, since some of the charge is in a band. If it is counted, then by DD-RSH-CAM's own states, at +1 and 0, (+1/0) lies 0.90 eV inside the conduction band. The energy of so spread an electron depends on the cell. At its one k-point, the perfect crystal's lowest empty level lies 1.13 eV above the conduction-band bottom, and the electron gains up to 0.11 eV by exchange with itself.", "A shallow level's depth isn't the hybrid's own, since the model takes the mass and permittivity that the study in r²SCAN used."]}, "run_times": ["HSE06 single point, with a search for lower states, in our DFT code (54 atoms): 195 s on 8 vCPUs (AMD EPYC).", "HSE06 relaxation, with a search for lower states, in our DFT code, 3 runs (54 to 55 atoms): 96 to 472 s each on 8 vCPUs (AMD EPYC, Intel Xeon).", "HSE06 band edges of the host in our DFT code (2 atoms): 6 s on 16 vCPUs (AMD EPYC).", "DD-RSH-CAM single point, with a search for lower states, in our DFT code (54 atoms): 255 s on 8 vCPUs (AMD EPYC).", "DD-RSH-CAM relaxation, with a search for lower states, in our DFT code, 3 runs (54 to 55 atoms): 141 to 1,298 s each on 8 vCPUs (AMD EPYC, Intel Xeon).", "DD-RSH-CAM band edges of the host in our DFT code (2 atoms): 6 s on 16 vCPUs (AMD EPYC).", "HSE06 single point of a reference in our DFT code (1 atoms): 7 s on 8 vCPUs (AMD EPYC).", "r²SCAN+rVV10 single point, with a search for lower states, in our DFT code, 2 runs (54 to 55 atoms): 46 to 51 s each on 8 vCPUs (AMD EPYC).", "r²SCAN+rVV10 single point of a reference in our DFT code (1 atoms): 2 s on 8 vCPUs (AMD EPYC)."]}